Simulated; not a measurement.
{"property": "capture of carriers at a defect's level", "host": "α-quartz SiO₂", "formula": "SiO2", "space_group": "P3_221", "defect": "N on a site of O next to Sn on a site of Si", "symbol": "N_O–Sn_Si", "level": "(+1/0)", "series": ["Capture at the levels of N_O–Sn_Si in α-quartz SiO₂", "Capture at the (+1/0) level of N_O in α-quartz SiO₂, alone and with a neighbouring defect", "Capture at the (+1/0) level of Sn_Si in α-quartz SiO₂, alone and with a neighbouring defect"], "method": "Every value is calculated by DFT, and not measured, in our plane-wave PAW DFT code. Each is under its method's name: the screened hybrid HSE06; DD-r²SCAN, which is r²SCAN with a share of 1/ε∞ = 0.417 of unscreened exact exchange; the middle-range hybrid HISS; or plain r²SCAN, whose gap is too narrow. The cell has 144 sites, on r²SCAN's lattice, with one mean-value k-point and smooth cutoffs centred on 510 eV (HSE06 and HISS) and 540 eV (DD-r²SCAN and r²SCAN). Each charge's start came from a search of many sites, shapes and spins in r²SCAN and HSE06, on an earlier build. HSE06 relaxed those starts. To find two states that a downhill path joins, one charge's structure is then given the other charge and relaxed. Each method relaxed both states at those spins, and followed each along the line through the minima, with closed shells kept unpolarised. Lower electronic states were searched for at both minima's structures, and not at the other points. The points take a looser SCF tolerance than the default, which moved a test's energy by under 0.2 meV. Where the carrier leaves its orbital on the defect, the difference of the two curves is extended as a straight line. Levels have Kumagai and Oba's correction (Phys. Rev. B 89, 195205), and count from that method's own band edges. The ions beyond the cell are added, as a second vibration that a point charge displaces, to the relaxation energies, Huang–Rhys factors, light, barriers and cross-sections. Cross-sections follow Alkauskas, Yan and Van de Walle (Phys. Rev. B 90, 075202), on each method's anharmonic curves. All take HSE06's electron–phonon coupling with the bands within 26 meV of the edge, uncorrected for the cell's charge, and a point charge's Sommerfeld factor at HSE06's harmonic mean mass. That analysis is by our own code. There is no spin–orbit coupling, dispersion term, vibrational entropy or narrowing of the gap by vibrations.", "lab_check": {"result": "This kind missed most of the marks that were set before it was compared with measurements. Only its levels passed. The figures are HSE06's, mostly for Si, Ge and GaN, and no gate oxide or silicon nitride was checked.", "levels": "Passed in HSE06 and DD-r²SCAN, and missed in the other two. 55 of 57 were found, and missed by 0.13 eV on average (10% of the gap), and by up to 0.67. DD-r²SCAN's missed by 0.13, HISS's by 0.18 and r²SCAN's by 0.28. Differences within a host missed by 0.14 eV, which is 90% of their mean size, though those over 0.2 eV had the right sign in 93% of pairs. The only three in oxides (Ga₂O₃ and ZnO) were all about 0.4 eV too shallow (34 to 71% of their depth). HSE06's gaps of GaN and AlN are 8% too narrow, and the other hybrids' 5 to 16% too wide. Oxides' gaps may be further off.", "relaxation_energies": "Missed. 20 were too large by 0.17 eV on average (53% of the measured mean), as an offset and not a factor, and the other hybrids' were larger still. In GaN about 0.07 eV of that comes from how the measured ones are defined. Changes within a host were good to 28%, and those over 0.1 eV had the right sign in 96% of pairs. Ten phonon energies were 37% too low, largely as they leave out the ions beyond the cell.", "light": "Missed. All 16 energies were too low, by 0.45 eV on average (17%; DD-r²SCAN's missed by 12% and HISS's by 11%) and by up to 1.3 in ZnO, though changes over 0.2 eV within a host all had the right sign. Ten widths in GaN were within 11% on average, but their order was unreliable.", "cross_sections": "Missed badly. 30 of 44 got a value. The 16 that release under three times their relaxation energy were off by a median factor of 10, and by up to 10⁵. The other 14 were off by a median factor of about 6,000, and by up to 10¹⁰ or more, nearly all too low, as were all 7 at attractive centres.", "barriers": "Missed. The cross-sections' own had a value for only 11, which missed by 0.02 eV on average, or as much as their size. Of the 16 classical barriers on the curves, 8 were under 0.1 eV, and the rest were 0.12 to 2.3 eV. So a high barrier or a small cross-section here doesn't show that the real capture is slow."}, "known_error": "A random sample, of 69 levels of 25 defects, was repeated in HSE06 in a cell about twice as large, at one k-point. In gaps over 2 eV the levels moved by 0.3% of the gap on average, the relaxation energies by 1.5% of their mean and the barriers by 5% of theirs. In narrower gaps those were 1.3%, 7% and 27%, the last mostly in a few cases. Cross-sections typically moved under twofold, but at worst by over 10⁵ (in Ge). By the later, fuller set of those repeats, about one in nine distances between the minima, and one in seven Huang–Rhys factors, moved by 10% or more. Searching 26 crossings in all coordinates changed their barriers by about 20% of their mean, and lowered 5 by over 0.1 eV. In a small cell, VASP's HSE06 repeated 172 sums of the two relaxation energies to 0.3% of their mean in the wider gaps, and to 0.5% in the narrower. In one more it ended in another electronic state, and was 55% higher. A barrier that rests on an extended curve is rough. Searching 61 defects again, with three times the random moves, found a lower state at 7 of their 183 stable charges (4%).", "definitions": "Q is the mass-weighted distance along the straight line from the higher charge's minimum (x = 0) to the lower's (x = 1). A charge's relaxation energy is its energy at the other's structure above its own minimum. Its phonon energy is from the cell's curvature along Q about that minimum, and its Huang–Rhys factor counts the phonons in its relaxation. A barrier on the curves is the least classical energy at which the two states meet, with the carrier at its band's edge. Tunnelling or a crossing off the line can make a real activation energy far lower, and a repulsive centre's field adds to it. Marcus's is (released − λ)²/4λ, for the mean relaxation energy λ, where the two are within twofold. A capture is inverted if it releases more than the final charge's relaxation energy. Light's energies are vertical ones, between the level and that band's edge. They're given where they lie in the gap and both charges keep the carrier on the defect, and don't show that it glows. A width is at half height, for a Gaussian. It takes one vibration along the line for all those in the cell, and so is narrower than they would give wherever soft and stiff ones both take part. A cross-section is for direct capture by many phonons alone, into one final structure, and is the coefficient over √(3kT/m), with the density-of-states mass. It leaves out capture through excited or hydrogen-like states, other vibrations, Auger capture and light, so a real one can be far larger. The carrier is taken to be in its band, though many oxides trap holes by themselves. A host's atom between the sites, with an empty site beside it, has sometimes just swung aside by about 1 Å, with its bonds whole. A small v is a vacancy.", "notes_with_values_in_HSE06_unless_they_name_another_method": ["Some of these results are doubtful; see the notes after them."], "band_gap_eV": {"HSE06": 7.82, "DD-r²SCAN": 10.58, "HISS": 8.97, "r²SCAN": 6.61}, "level_above_valence_band_eV": {"HSE06": 1.23, "DD-r²SCAN": 2.98, "HISS": 1.91, "r²SCAN": 0.4}, "distance_between_the_minima_u½Å": {"HSE06": 5.89, "DD-r²SCAN": 5.66, "HISS": 5.78, "r²SCAN": 5.83}, "longest_move_of_an_atom_Å": {"HSE06": 0.45, "DD-r²SCAN": 0.43, "HISS": 0.44, "r²SCAN": 0.44}, "part_of_each_relaxation_energy_from_ions_beyond_the_cell_eV": 0.33, "states": [{"charge": 1, "net_spin_μB": 2, "structure_in_HSE06": "One Sn lies 0.53 Å from a 4-fold site of Si, with 3 O at 1.87 to 1.89 Å and 1 N at 2.15 Å. One N lies on a 2-fold site of O, with 1 Si at 1.80 Å and 1 Sn at 2.15 Å. Those two atoms are 2.15 Å apart.", "relaxation_energy_eV": {"HSE06": 1.38, "DD-r²SCAN": 1.63, "HISS": 1.59, "r²SCAN": 0.91}, "phonon_energy_meV": {"HSE06": 17, "DD-r²SCAN": 19, "HISS": 18, "r²SCAN": 16}, "Huang_Rhys_factor": {"HSE06": 64.0, "DD-r²SCAN": 72.0, "HISS": 72.0, "r²SCAN": 39.0}}, {"charge": 0, "net_spin_μB": 1, "structure_in_HSE06": "One Sn lies on a 4-fold site of Si, with 3 O at 1.91 to 1.92 Å and 1 N at 1.99 Å. One N lies 0.40 Å from a 2-fold site of O, with 1 Si at 1.71 Å and 1 Sn at 1.99 Å. Those two atoms are 1.99 Å apart.", "relaxation_energy_eV": {"HSE06": 1.89, "DD-r²SCAN": 1.96, "HISS": 1.97, "r²SCAN": 1.76}, "phonon_energy_meV": {"HSE06": 21, "DD-r²SCAN": 22, "HISS": 22, "r²SCAN": 20}, "Huang_Rhys_factor": {"HSE06": 77.0, "DD-r²SCAN": 76.0, "HISS": 77.0, "r²SCAN": 73.0}}], "electron_capture": {"reaction": "N_O–Sn_Si(+1) + e⁻ → N_O–Sn_Si(0)", "centre": "attractive", "energy_released_eV": {"HSE06": 6.59, "DD-r²SCAN": 7.6, "HISS": 7.07, "r²SCAN": 6.21}, "barrier_rests_on_an_extended_curve_in": "HSE06, DD-r²SCAN, HISS and r²SCAN", "barrier_on_the_curves_eV": {"HSE06": "over 2.5", "DD-r²SCAN": "over 2.5", "HISS": "over 2.5", "r²SCAN": "over 2.5"}, "Marcus's_barrier_eV": {"HSE06": "over 2.5", "DD-r²SCAN": "over 2.5", "HISS": "over 2.5", "r²SCAN": "over 2.5"}, "emitted_light_eV": {"HSE06": 4.7, "DD-r²SCAN": 5.63, "HISS": 5.1, "r²SCAN": 4.45}, "its_width_at_0_K_eV": {"HSE06": 0.63, "DD-r²SCAN": 0.64, "HISS": 0.64, "r²SCAN": 0.62}, "absorbed_light_that_frees_the_carrier_eV": {"DD-r²SCAN": 9.23, "HISS": 8.65}, "doubts_on_the_cross_section": "In HSE06 the capture releases over three times its relaxation energy, where one vibration gives far too little, and other routes usually take over. An attractive centre often captures much faster through its hydrogen-like states.", "direct_multiphonon_cross_section_at_300_K_cm²": {"HSE06": "under 1e-24", "DD-r²SCAN": "under 1e-24", "HISS": "under 1e-24", "r²SCAN": "under 1e-24"}, "in_HSE06": {"coupling_eV_per_u½Å": 0.013, "coupling_taken_at": "N_O–Sn_Si(0)", "Sommerfeld_factor_at_300_K": 25.0}}, "hole_capture": {"reaction": "N_O–Sn_Si(0) + h⁺ → N_O–Sn_Si(+1)", "centre": "neutral", "energy_released_eV": {"HSE06": 1.23, "DD-r²SCAN": 2.98, "HISS": 1.91, "r²SCAN": 0.4}, "barrier_rests_on_an_extended_curve_in": "r²SCAN", "barrier_on_the_curves_eV": {"HSE06": 0.01, "HISS": 0.02}, "Marcus's_barrier_eV": {"HSE06": 0.03, "DD-r²SCAN": 0.2, "HISS": 0.0, "r²SCAN": 0.16}, "emitted_light_eV": {"DD-r²SCAN": 1.36, "HISS": 0.32}, "its_width_at_0_K_eV": {"DD-r²SCAN": 0.58}, "absorbed_light_that_frees_the_carrier_eV": {"HSE06": 3.12, "DD-r²SCAN": 4.95, "HISS": 3.88, "r²SCAN": 2.16}, "direct_multiphonon_cross_section_at_300_K_cm²": {"HSE06": 9.1e-15, "DD-r²SCAN": 2.9e-18, "HISS": 5.2e-15, "r²SCAN": 2.7e-17}, "its_range_among_the_hybrids_in_decades": 3.5, "in_HSE06": {"coupling_eV_per_u½Å": 0.0081, "coupling_taken_at": "N_O–Sn_Si(+1)", "Sommerfeld_factor_at_300_K": 1.0, "coefficient_at_300_K_cm³_per_s": 5.2e-08, "cross_section_cm²": {"150 K": 1.4e-14, "450 K": 6.7e-15}, "its_activation_energy_near_300_K_eV": -0.02}}, "agreement_between_methods": {"the_level_lies": {"in the gap's lower half": "HSE06, DD-r²SCAN, HISS and r²SCAN"}, "the_lower_barrier_on_the_curves_is": {"the hole's": "HSE06, DD-r²SCAN, HISS and r²SCAN"}, "the_electron's_capture_is": {"inverted": "HSE06, DD-r²SCAN, HISS and r²SCAN"}, "the_hole's_capture_is": {"not inverted": "HSE06 and r²SCAN", "inverted": "DD-r²SCAN and HISS"}, "range_of_λ_among_the_hybrids_as_percent_of_its_mean": 9}, "atoms_in_HSE06": {"orbital_that_takes_the_carrier": "By Löwdin's projections at x = 0.5 and one k-point, which can make like atoms differ, it has 79% on N1 (mostly p), and 0% on the half of the atoms that is furthest from the defect.", "bonds_and_near_distances_that_change_most_Å_from_+1_to_0": ["Sn1–N1 2.151 → 1.988", "Si1–N1 1.797 → 1.714", "O1–Sn1 1.872 → 1.911", "Si2–O5 1.646 → 1.617", "O3–Sn1 1.890 → 1.918", "Si1–O4 1.583 → 1.611"], "columns": "atom | place at x = 0, in Å from the defect's middle | move to x = 1, in Å | moments at x = 0 and 1, in μB | Bader charges likewise", "nearest_atoms": ["Sn1 | -0.65 0.47 -0.72 | 0.26 -0.22 0.30 | 0.06 0.05 | 2.56 2.50", "N1 | 0.65 -0.47 0.72 | 0.21 0.23 0.32 | 1.66 0.80 | -0.76 -1.32", "Si1 | 1.27 -1.97 1.48 | 0.01 0.12 -0.04 | 0.09 0.06 | 3.31 3.31", "O1 | -1.67 1.61 0.34 | 0.14 0.03 -0.13 | 0.00 0.00 | -1.45 -1.49", "O2 | -1.58 -1.12 -1.12 | 0.01 0.04 -0.01 | 0.03 0.00 | -1.44 -1.49", "O3 | 0.78 0.88 -1.89 | -0.07 -0.04 0.01 | 0.01 0.01 | -1.43 -1.49", "O4 | 0.18 -2.31 2.57 | 0.04 -0.01 -0.01 | 0.04 0.04 | -1.65 -1.66", "O5 | -2.14 2.01 -2.73 | -0.10 0.00 -0.10 | 0.00 0.00 | -1.67 -1.68", "Si2 | -3.67 2.26 -2.18 | -0.04 0.00 -0.03 | 0.00 0.00 | 3.34 3.35"]}, "curves_in_HSE06": {"columns": "x | Q in u½Å | the cell's energy in eV above its own minimum, of N_O–Sn_Si(+1) | of N_O–Sn_Si(0). Brackets mark a point that the curve leaves out, as one charge's electrons are changing their state there or before it, and a dash one that wasn't obtained.", "points": ["-1.28 | -7.52 | 2.635 | –", "-0.98 | -5.74 | 1.428 | –", "-0.67 | -3.94 | 0.627 | (4.079)", "-0.35 | -2.07 | 0.160 | 2.741", "0.00 | 0.00 | 0.000 | 1.561", "0.25 | 1.47 | 0.072 | 0.909", "0.50 | 2.95 | 0.279 | 0.421", "0.75 | 4.42 | 0.610 | 0.110", "1.00 | 5.89 | 1.046 | 0.000", "1.29 | 7.57 | (1.580) | 0.158", "1.55 | 9.13 | – | 0.616", "1.82 | 10.70 | – | 1.412", "2.09 | 12.32 | – | 2.609"]}, "host_crystal": {"primitive_cell_Å": ["4.9192 0.0000 0.0000", "-2.4596 4.2602 0.0000", "0.0000 0.0000 5.4160"], "supercell_matrix": [[-2, 1, 0], [-2, -3, 0], [2, 1, 2]], "nearest_image_Å": 13, "means_over_directions_in_r²SCAN": {"optical_permittivity": 2.4, "static_permittivity": 4.5, "mean_longitudinal_optical_phonon_meV": 124}, "masses_of_one_band_and_valley_in_HSE06": {"electron": {"density_of_states": 0.49, "harmonic_mean": 0.49}, "hole": {"density_of_states": 4.2, "harmonic_mean": 3.0}}}, "notes_on_the_results": {"notes_with_values_in_HSE06_unless_they_name_another_method": ["The search for starts, in HSE06 or r²SCAN, met a state well under its own lowest N_O–Sn_Si(+1), at this charge or another, in which the host had rearranged further or another defect had formed. That state wasn't taken as a start.", "In r²SCAN the relaxation energy of N_O–Sn_Si(+1) is from a calculated point that the curves leave out, where the carrier has partly spread. The extended curve passes above it, at 1.26 eV, since the spreading lowers that point and the extension can overshoot, so the hole's barrier is rough.", "A level that involves a strongly relaxed state can depend on the cell. "]}, "run_times": ["HSE06 relaxation and search for lower electronic states in our DFT code, 3 runs (144 atoms): 20 to 23 s each on one H100.", "HSE06 in our DFT code: both charges' relaxations, the points of both curves, and the searches for lower electronic states (144 atoms): 176 s on one H100.", "HSE06 relaxation of the perfect supercell, and band edges in the primitive cell, in our DFT code (144 atoms): 15 s on one H200.", "HSE06 electron–phonon couplings with the band edges in our DFT code (144 atoms): 143 s on one H100.", "DD-r²SCAN in our DFT code: both charges' relaxations, the points of both curves, and the searches for lower electronic states (144 atoms): 311 s on one H100.", "DD-r²SCAN relaxation of the perfect supercell, and band edges in the primitive cell, in our DFT code (144 atoms): 14 s on one H200.", "HISS in our DFT code: both charges' relaxations, the points of both curves, and the searches for lower electronic states (144 atoms): 223 s on one H100.", "HISS relaxation of the perfect supercell, and band edges in the primitive cell, in our DFT code (144 atoms): 24 s on one H200.", "r²SCAN in our DFT code: both charges' relaxations, the points of both curves, and the searches for lower electronic states (144 atoms): 802 s on 32 vCPUs (AMD EPYC 9755).", "r²SCAN relaxation of the perfect supercell, and band edges in the primitive cell, in our DFT code (144 atoms): 10 s on 32 vCPUs (AMD EPYC)."]}